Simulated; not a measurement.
{"formula": "Cu2ZnSnSe3S", "space_group": "P1", "property": "self-trapping of a carrier as a small polaron", "of": {"carrier": "electron"}, "method": {"name": "r²SCAN supercell at one k-point, searched from several distortions in PBEsol, with the carrier's self-interaction avoided by taking its energy from an orbital of the distorted, neutral cell and its forces from a run with a twentieth of it", "program": "VASP 6.6.1, with our DFT code for the permittivities", "known_error": "In 34 cases in oxides and halides, of which only three were free holes, it agreed with measurement on whether a carrier traps itself."}, "notes": ["A starting distortion around a single atom was calculated for Sn and Cu, and for no other element.", "Only a few of the crystal's bonds and sites were distorted, so a trap elsewhere isn't ruled out.", "The values leave out spin–orbit coupling.", "The remaining notes are on the crystal's structure and ground state.", "r²SCAN puts Cu's and Ag's filled d levels too high, so such a compound's gap is typically 0.6 to 1.1 eV too narrow, and can close."], "values": {"trapping_energy_eV": 0.0}, "structure": {"cell": {"a": 5.625, "b": 5.627, "c": 6.872, "alpha": 114.05, "beta": 113.9, "gamma": 90.16}, "sites": [["Cu", "1a", 0, 0, 0], ["Cu", "1a", 0.2953, 0.7635, 0.5282], ["Zn", "1a", 0.5277, 0.4827, 0.0084], ["Sn", "1a", 0.7702, 0.2402, 0.5157], ["Se", "1a", 0.1623, 0.6411, 0.7755], ["Se", "1a", 0.3739, 0.373, 0.2542], ["Se", "1a", 0.9134, 0.8537, 0.2547], ["S", "1a", 0.6448, 0.1129, 0.7714]], "relaxed_in": "r²SCAN", "starting_structure": "a calculated one from the Materials Project"}, "ground_state": {"method": "r²SCAN", "program": "our DFT code", "energy_above_hull_meV_per_atom": 16, "magnetic_order": "none"}, "notes_on_the_results": {"notes": ["The supercell has 48 atoms, and its images lie 10.5 Å apart. In that cell, at one mean-value k-point, away from Γ, VASP relaxed three starting distortions with PBEsol, in which none bound the electron, and then the likeliest of them with r²SCAN. In r²SCAN, at that k-point, the undistorted cell's lowest empty orbital is 46% on Se, 28% on Sn, 14% on Cu and 11% on S, counting only what lies within spheres about the atoms, which would miss much of it if it is s-like.", "No self-trapped electron was found. From the likeliest starting structure it spread too far to count as localised in both functionals, even when the forces that it exerts on the atoms were artificially increased. So the trapping energy is given as 0. A large polaron, wider than the cell, isn't ruled out."]}, "run_times": {"this_property": ["Our DFT code, r²SCAN single point (8 atoms, 4×4×4 k-mesh): 30 s on 4 vCPUs (Intel Xeon Platinum 8124M).", "Our DFT code, r²SCAN DFPT permittivity and Born charges with their ground state (8 atoms, 4×4×4 k-mesh): 10 min on 4 vCPUs (AMD EPYC 9R45).", "Our DFT code, r²SCAN DFPT Γ-point phonons with their ground state (8 atoms, 4×4×4 k-mesh): 4.3 min on 4 vCPUs (Intel Xeon 6975P-C)."]}}